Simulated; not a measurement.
{"formula": "SiC", "crystal": "4H-SiC", "space_group": "P6_3mc", "property": "how much a point defect lowers the lattice thermal conductivity", "of": {"defect": "Fe between the atoms", "charge": 0, "unpaired_electrons": 2, "masses_amu": {"Fe": 55.8}, "1e20_per_cm3_as_percent_of_the_atoms": 0.1}, "series": ["Defects between the atoms in 4H-SiC, at a charge of 0, as scatterers of heat", "Fe between the atoms in 4H-SiC, at each charge, as a scatterer of heat", "Fe between the atoms in different crystals, at a charge of 0, as a scatterer of heat"], "method": {"programs": "VASP 6.6.1 for the forces, phono3py 4.13 for three-phonon scattering and the Boltzmann equation, FourPhonon 1.3 for four-phonon scattering, and our own scripts for the sum over the three lowest branches, isotope scattering (by Tamura's formula), relaxations, force constants and T-matrix", "steps": ["The defect's spin and starting structure were taken from a separate search of ours in VASP, among several structures. By that search's energies in r²SCAN, set against HSE06's band edges, this is its stable charge for Fermi levels from 1.68 to 2.44 eV above the valence-band top, in a gap of 3.14 eV.", "It was relaxed in r²SCAN in supercells of 72 and 256 sites, and from r²SCAN's structure in HSE06 and in PBEsol in 72, each at that method's own lattice constants, with its spin held. Since one k-point can distort a defect in the small supercell, r²SCAN relaxed it there with 3 symmetric ones, and the force that one alone then leaves was taken out of the other two methods' first relaxations. Its distances and stretching constants are given for the large supercell in r²SCAN, and for the small one in the other two. ", "In each of those, force constants were calculated for the guest and its first neighbours, and for any far-moved or spin-bearing atoms and their neighbours, by moves of ±0.02 Å, with symmetry used for equivalent atoms. HSE06 and PBEsol take the change from the small supercell to the large one from r²SCAN. Further out, to about 8 Å, the change in the force constants comes from the defect's strain and the pure crystal's third-order constants.", "Each phonon's rate of scattering is the T-matrix's, which holds to all orders for one defect in an endless crystal (after Mingo and others, 2010). It's averaged over the defect's orientations, multiplied by the concentration, and added to the phonon's other rates. A rate that is given for a frequency is a weighted mean over the phonons within about 12% of it, each scaled to it as the fourth power (or within about 20% and as the square, for the pure crystal's). So near a sharp resonance it can be far from the rate at that very frequency. Mass and bonds interfere, so their separate parts don't add up to the whole. A resonance here is a frequency at which one scattering channel's phase shift rises through an odd multiple of π/2, where that channel scatters as strongly as it can. It may be sharp or very broad, and is counted only if the shift goes on by at least 0.1π before it falls back. The shifts are found with the crystal's spectrum smoothed over about 0.2% of its highest frequency, so a resonance that needs a sharper feature of that spectrum, such as a flat band's edge, isn't counted. In 200 tests on coarser grids of frequencies and wavevectors, 96% gave the same result within 3%. In the others the lowest resonance moved by up to 60%, or was found on only one grid.", "The pure crystal was relaxed in each method, at 0 K and with no thermal expansion. HSE06's was relaxed in r²SCAN with the hybrid's change in the forces and stress added, as found in a supercell of 72 atoms.", "Its harmonic force constants come from moving each atom by ±0.02 Å, in r²SCAN in a supercell of 256 atoms. HSE06's and PBEsol's are those, plus the method's own difference from r²SCAN in 72 atoms. Each supercell has one k-point, away from Γ, and a cutoff of 420 eV. The dipoles' long-range part has VASP's Born charges in PBEsol, and the electronic permittivity in r²SCAN from our DFT code. It's multiplied by 1.02 in HSE06 and 0.92 in PBEsol, as fitted to their distant force constants.", "Its third- and fourth-order constants were fitted to the forces in small, randomly shaken supercells, in r²SCAN and in PBEsol. HSE06 has no fit of its own. It takes r²SCAN's, with the third order multiplied by 1.03, the ratio of the two methods' cubic forces in one shaken supercell.", "The conductivity is the lattice's alone, with three-phonon, four-phonon and natural isotope scattering, and is a mean over directions unless one is named. Relaxation times were summed over a mesh of 3,703 wavevectors, except in the three lowest branches, which our own script summed over 6,000 distinct ones that crowd towards Γ. There the three- and four-phonon rates are interpolated, with the three-phonon ones near Γ calculated on meshes two and four times as fine. For longer waves than were calculated, both are taken to fall as the square of the frequency. What the full solution of the Boltzmann equation adds to the relaxation times' result was taken from a mesh of 1,125 wavevectors, and the tunnelling between branches was added."], "known_error": "This method missed our pass mark against measurements at 300 K. For 11 impurities that give few free carriers, r²SCAN's added thermal resistivity is typically off by a factor of 1.6, either way, where the mark was 1.5. The worst three are off by 2.5 to 3, and the conductivity itself typically by 22%. Of 21 pairs of their samples that differ clearly, 15 are in the right order. A twelfth impurity gave no result. No interstitial is in that check. The change in the force constants is cut off beyond the nearest atoms, in every method alike. Against r²SCAN's own forces for a frozen sound wave, on ten dopants, that put the bonds' part of the scattering off by about 10% in the middle of the acoustic band, and by a typical factor of 1.5 (2.7 at worst) at the lowest frequencies tested, either way. Against published calculations of 12 defects, r²SCAN's added resistivity is within 40% for nine. For three shallow dopants it's about two to four times smaller than theirs, which we haven't explained."}, "results": {"r²SCAN": {"mean_conductivity_at_300_K_W_per_m_K": {"pure": 412, "1e17 per cm³": 409, "1e18 per cm³": 385, "1e19 per cm³": 283, "1e20 per cm³": 126, "1e21 per cm³": 29.3}, "defects_per_cm3_that_lower_it_by": {"a tenth": 1.7e+18, "half": 3.1e+19}, "with_1e20_defects_per_cm3": {"fall_at_300_K_percent": 69, "added_thermal_resistivity_at_300_K_m_K_per_kW": 5.5, "conductivity_at_300_K_with_part_of_the_scattering_W_per_m_K": {"the change of the bonds alone, as if the guest had no mass": 138}, "other_conductivities_W_per_m_K": {"across c, at 300 K": {"pure": 438, "with_defects": 131}, "along c, at 300 K": {"pure": 361, "with_defects": 118}, "at 200 K": {"pure": 898, "with_defects": 176}, "at 400 K": {"pure": 260, "with_defects": 99.6}, "at 600 K": {"pure": 150, "with_defects": 72.5}, "with boundaries that limit free paths to 20 nm, at 300 K": {"pure": 32.1, "with_defects": 22.0}, "with boundaries that limit free paths to 100 nm, at 300 K": {"pure": 93.8, "with_defects": 41.2}, "with boundaries that limit free paths to 1000 nm, at 300 K": {"pure": 233, "with_defects": 66.2}}, "below_which_half_of_the_heat_is_carried_by_relaxation_times_at_300_K": {"frequency_THz": {"pure": 5.1}, "free_path_nm": {"pure": 700}}, "mean_scattering_rates_of_phonons_at_300_K_per_ns": {"2 THz": {"in_the_pure_crystal": 1.9}, "3 THz": {"in_the_pure_crystal": 6.6}, "4 THz": {"in_the_pure_crystal": 6.6}, "6 THz": {"in_the_pure_crystal": 22}, "8 THz": {"in_the_pure_crystal": 30}, "12 THz": {"in_the_pure_crystal": 100}}}, "lowest_resonance": {"frequency_THz": "under 0.088"}, "the_guest's_neighbours": [{"to": "1 C", "distance_Å": 1.9, "stretching_constant_eV_per_Å2": 11.5}, {"to": "1 C", "distance_Å": 2.02, "stretching_constant_eV_per_Å2": 8.8}, {"to": "2 C", "distance_Å": 2.03, "stretching_constant_eV_per_Å2": 11.4}, {"to": "2 Si", "distance_Å": 2.24, "stretching_constant_eV_per_Å2": 8.2}, {"to": "1 Si", "distance_Å": 2.26, "stretching_constant_eV_per_Å2": 4.8}, {"to": "1 Si", "distance_Å": 2.28, "stretching_constant_eV_per_Å2": 7.1}, {"to": "2 Si", "stretching_constant_eV_per_Å2": 5.4}], "principal_stiffnesses_against_moving_that_atom_alone_eV_per_Å2": {"Fe": [11.6, 22.2, 24.2]}}, "HSE06": {"mean_conductivity_at_300_K_W_per_m_K": {"pure": 454, "1e17 per cm³": 450, "1e18 per cm³": 424, "1e19 per cm³": 310, "1e20 per cm³": 142, "1e21 per cm³": 48.8}, "defects_per_cm3_that_lower_it_by": {"a tenth": 1.7e+18, "half": 3e+19}, "with_1e20_defects_per_cm3": {"fall_at_300_K_percent": 69, "added_thermal_resistivity_at_300_K_m_K_per_kW": 4.9, "conductivity_at_300_K_with_part_of_the_scattering_W_per_m_K": {"the change of the bonds alone, as if the guest had no mass": 188}, "other_conductivities_W_per_m_K": {"across c, at 300 K": {"pure": 482, "with_defects": 145}, "along c, at 300 K": {"pure": 396, "with_defects": 136}, "at 200 K": {"pure": 973, "with_defects": 220}, "at 400 K": {"pure": 287, "with_defects": 110}, "at 600 K": {"pure": 165, "with_defects": 79.4}, "with boundaries that limit free paths to 20 nm, at 300 K": {"pure": 33.0, "with_defects": 22.9}, "with boundaries that limit free paths to 100 nm, at 300 K": {"pure": 98.2, "with_defects": 43.7}, "with boundaries that limit free paths to 1000 nm, at 300 K": {"pure": 251, "with_defects": 69.1}}, "below_which_half_of_the_heat_is_carried_by_relaxation_times_at_300_K": {"frequency_THz": {"pure": 5.1}, "free_path_nm": {"pure": 820}}, "mean_scattering_rates_of_phonons_at_300_K_per_ns": {"2 THz": {"in_the_pure_crystal": 1.8}, "3 THz": {"in_the_pure_crystal": 6.0}, "4 THz": {"in_the_pure_crystal": 5.9}, "6 THz": {"in_the_pure_crystal": 20}, "8 THz": {"in_the_pure_crystal": 30}, "12 THz": {"in_the_pure_crystal": 91}}}, "lowest_resonance": {"frequency_THz": 2.8}, "the_guest's_neighbours": [{"to": "1 C"}, {"to": "2 C", "distance_Å": 2.03, "stretching_constant_eV_per_Å2": 12.3}, {"to": "1 C"}, {"to": "3 Si", "distance_Å": 2.23, "stretching_constant_eV_per_Å2": 7.7}, {"to": "1 Si"}, {"to": "2 Si"}], "principal_stiffnesses_against_moving_that_atom_alone_eV_per_Å2": {"Fe": [12.5, 22.5, 24.1]}}, "PBEsol": {"mean_conductivity_at_300_K_W_per_m_K": {"pure": 415, "1e17 per cm³": 412, "1e18 per cm³": 390, "1e19 per cm³": 289, "1e20 per cm³": 131, "1e21 per cm³": 40.2}, "defects_per_cm3_that_lower_it_by": {"a tenth": 1.9e+18, "half": 3.2e+19}, "with_1e20_defects_per_cm3": {"fall_at_300_K_percent": 68, "added_thermal_resistivity_at_300_K_m_K_per_kW": 5.2, "conductivity_at_300_K_with_part_of_the_scattering_W_per_m_K": {"the change of the bonds alone, as if the guest had no mass": 168}, "other_conductivities_W_per_m_K": {"across c, at 300 K": {"pure": 440, "with_defects": 134}, "along c, at 300 K": {"pure": 363, "with_defects": 125}, "at 200 K": {"pure": 888, "with_defects": 197}, "at 400 K": {"pure": 262, "with_defects": 101}, "at 600 K": {"pure": 151, "with_defects": 73.1}, "with boundaries that limit free paths to 20 nm, at 300 K": {"pure": 31.6, "with_defects": 21.7}, "with boundaries that limit free paths to 100 nm, at 300 K": {"pure": 92.0, "with_defects": 41.2}, "with boundaries that limit free paths to 1000 nm, at 300 K": {"pure": 230, "with_defects": 69.2}}, "below_which_half_of_the_heat_is_carried_by_relaxation_times_at_300_K": {"frequency_THz": {"pure": 4.9}, "free_path_nm": {"pure": 850}}, "mean_scattering_rates_of_phonons_at_300_K_per_ns": {"2 THz": {"in_the_pure_crystal": 2.2}, "3 THz": {"in_the_pure_crystal": 6.0}, "4 THz": {"in_the_pure_crystal": 5.8}, "6 THz": {"in_the_pure_crystal": 23}, "8 THz": {"in_the_pure_crystal": 35}, "12 THz": {"in_the_pure_crystal": 100}}}, "lowest_resonance": {"frequency_THz": 1.4}, "the_guest's_neighbours": [{"to": "1 C"}, {"to": "2 C", "distance_Å": 2.02, "stretching_constant_eV_per_Å2": 10.7}, {"to": "1 C"}, {"to": "2 Si", "distance_Å": 2.22, "stretching_constant_eV_per_Å2": 7.7}, {"to": "1 Si", "distance_Å": 2.24, "stretching_constant_eV_per_Å2": 7.4}, {"to": "1 Si", "stretching_constant_eV_per_Å2": 4.0}, {"to": "2 Si"}], "principal_stiffnesses_against_moving_that_atom_alone_eV_per_Å2": {"Fe": [11.9, 21.2, 22.9]}}}, "structure": {"host": {"cell_in_Å": {"r²SCAN": {"a": 3.076, "c": 10.071}, "HSE06": {"a": 3.069, "c": 10.048}, "PBEsol": {"a": 3.079, "c": 10.08}}, "sites_in_r²SCAN": [["Si", "2a", 0.0, 0.0, 0.0], ["Si", "2b", 0.3333, 0.6667, 0.25], ["C", "2a", 0.0, 0.0, 0.1874], ["C", "2b", 0.3333, 0.6667, 0.4381]], "starting_structure": "a calculated one from the Alexandria database"}, "the_guest's_place_in_r²SCAN_as_fractions_of_the_cell": [0.644, 0.322, 0.129], "nearby_atoms_in_r²SCAN_in_Å_from_the_guest_with_x_along_a_and_y_in_the_plane_of_a_and_b": [["Fe", 0.0, 0.0, 0.0], ["C", -1.56, -0.9, 0.6], ["C", 0.03, 0.02, -2.02], ["C", 1.69, -0.93, 0.62], ["C", 0.03, 1.93, 0.62], ["Si", -1.53, 1.01, 1.28], ["Si", 0.11, -1.83, 1.28], ["Si", 1.63, 0.94, 1.25], ["Si", -1.56, -0.9, -1.4], ["Si", 1.64, -0.9, -1.32], ["Si", 0.04, 1.87, -1.33]]}, "notes": {"on all the methods": ["These values are for this defect alone, spread at random, with no clusters or precipitates. The higher concentrations may be far more than the crystal can dissolve.", "Scattering by the defect's spin, or by its hopping between equivalent distortions, is left out.", "Spin–orbit coupling is left out.", "In r²SCAN, the added resistivity at 1e20 per cm³ changes by 0.94% without the finest mesh of wavevectors, by relaxation times.", "In the small supercell, one k-point leaves a force of up to 0.16 eV/Å in r²SCAN on the structure that was relaxed with several. So the defect feels its periodic images strongly there, and the other methods' differences from r²SCAN are less sure.", "The pure crystal's own force constants and scattering rates were calculated once beforehand, in 392 core-hours, which the runs below leave out."], "on r²SCAN": ["The guest is held so loosely that it would move by 4.79 Å (root mean square) along its softest direction at 300 K, against 0.04 Å in the pure crystal. Harmonic force constants describe that poorly, so these values are rough."], "on PBEsol": ["The guest is held so loosely that it would move by 0.20 Å (root mean square) along its softest direction at 300 K, against 0.05 Å in the pure crystal. Harmonic force constants describe that poorly, so these values are rough.", "Force constants that should be equal differ from their mean by up to 1.36 eV/Å², or 5.5% of a host atom's stiffness, so they are rough.", "Its highest filled level lies only 0.29 eV below the lowest empty one of that spin. The force constants are sensitive to that gap, and phonons may also scatter by exciting the electrons, which is left out.", "Relaxed with one k-point, it left r²SCAN's structure. So it was relaxed again with 3 symmetric ones, from both structures. The lower result is used, or that from r²SCAN's if they lie within 3 meV. That structure lies within 0.02 Å of r²SCAN's."]}, "run_times": ["r²SCAN relaxation in VASP, 5 runs (73 to 257 atoms): 362 to 5,445 s each on 32 vCPUs (AMD EPYC).", "r²SCAN relaxation in VASP (73 atoms): 199 s on 16 vCPUs (AMD EPYC).", "r²SCAN force constants in VASP, 2 runs (73 atoms): 1,680 to 1,956 s each on 16 vCPUs (AMD EPYC, Intel Xeon).", "the change in the force constants, and the supercell's stability, 5 runs: 1 to 3 s each on 4 vCPUs (AMD EPYC, Intel Xeon).", "r²SCAN force constants in VASP, 8 runs (257 atoms): 4,041 to 12,149 s each on 32 vCPUs (AMD EPYC, Intel Xeon).", "the T-matrix, and the Boltzmann equation in phono3py, 3 runs: 248 to 386 s each on 16 vCPUs (AMD EPYC).", "the scattering's phase shifts, for any resonances, 3 runs: 64 to 72 s each on 16 vCPUs (AMD EPYC, Intel Xeon).", "HSE06 relaxation in VASP (73 atoms): 1,219 s on 16 vCPUs (AMD EPYC).", "HSE06 single point, with the orbitals' phases, in VASP (73 atoms): 377 s on 16 vCPUs (Intel Xeon).", "HSE06 force constants in VASP, 4 runs (73 atoms): 4,761 to 7,497 s each on 16 vCPUs (AMD EPYC).", "PBEsol relaxation in VASP, 5 runs (73 atoms): 62 to 822 s each on 16 vCPUs (AMD EPYC, Intel Xeon).", "PBEsol force constants in VASP, 2 runs (73 atoms): 1,529 to 2,688 s each on 16 vCPUs (Intel Xeon).", "PBEsol relaxation in VASP, 2 runs (73 atoms): 602 to 1,013 s each on 32 vCPUs (AMD EPYC)."]}